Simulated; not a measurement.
{"formula": "CsEuI3", "space_group": "P4/mbm", "property": "relaxed structure and formation energy", "method": {"name": "r²SCAN+rVV10", "program": "our DFT code"}, "notes": ["A learned potential took the relaxation's first steps, and DFT finished it. No distortion of lower symmetry was looked for, except any that an order of spins or orbitals brings, so the crystal may be unstable against one.", "The values with spin–orbit coupling rest on a further run, with no atom moved and the spins started along c. All the others leave it out. In our tests on six compounds, our DFT code and VASP differed by 0.01 eV per atom on average in the coupling's effect on the formation energy.", "The hull is built from a list of measured and predicted phases of these elements, in the same method. Most of those were relaxed by a learned potential and then loosely by DFT, which in a few left the potential's cell as it was.", "A label such as I1 counts that element's sites, in the structure's order.", "The formation energy is relative to bcc Cs, distorted bcc Eu (antiferromagnetic in r²SCAN+rVV10) and solid I₂.", "r²SCAN can make the volume of a compound of divalent Eu 5% too small.", "Its gap is called direct or indirect in the zone of the magnetic cell, which is twice as large as the crystal's primitive cell and folds its bands. r²SCAN puts europium's filled 4f states too high, so the real gap may be much wider than r²SCAN's.", "With spin–orbit coupling a gap in r²SCAN+rVV10 is usually too narrow, so it needn't be nearer the real one than the gap without.", "r²SCAN+rVV10 can choose the wrong magnetic order, or give one to a crystal that really has none."], "caution": "Some of these results are doubtful; see the notes after them.", "structure": {"cell": {"a": 8.648, "c": 6.436}, "sites": [["Cs", "2c", 0, 0.5, 0.5], ["Eu", "2a", 0, 0, 0], ["I", "2b", 0, 0, 0.5], ["I", "4g", 0.1791, 0.6791, 0]], "relaxed_in": "r²SCAN+rVV10", "before_relaxation": {"source": "a calculated one, made by putting other elements into a structure from the Materials Project or the Crystallography Open Database and relaxing it with the learned potential PET-OMat", "space_group": "P4/mbm", "cell": {"a": 8.841, "c": 6.531}, "sites": [["Cs", "2c", 0, 0.5, 0.5], ["Eu", "2a", 0, 0, 0], ["I", "2b", 0, 0, 0.5], ["I", "4g", 0.1811, 0.6811, 0]]}}, "values": {"formation_energy_eV_per_atom": -1.833, "energy_above_hull_meV_per_atom": 23, "cohesive_energy_eV_per_atom": 3.34, "band_gap_eV": 1.45, "gap_is_direct": true, "least_direct_gap_eV": 1.45, "density_g_per_cm3": 4.59, "volume_Å3_per_atom": 48.13, "magnetic_order": "antiferromagnetic", "kind_of_order_is_decided_in_this_method": false, "net_moment_μB_per_formula_unit": 0.0, "formation_energy_with_spin_orbit_eV_per_atom": -1.814, "band_gap_with_spin_orbit_eV": 1.11, "dimensions_of_bonding": 3, "is_polar": false, "nearest_neighbours_Å": {"Eu–I": 3.18, "Cs–I": 3.89}, "neighbours": {"Cs": "8 I (4 at 3.89 and 4 at 4.32 Å) [distorted CsI₈ cube; 4 more I at 5.08 Å]", "Eu": "6 I (4 at 3.18 and 2 at 3.22 Å) [EuI₆ octahedron]", "I1": "2 Eu at 3.22 Å (180° apart) and 4 Cs at 4.32 Å", "I2": "2 Eu at 3.18 Å (148° apart) and 2 Cs at 3.89 Å"}, "lowest_mixture_of_other_formulas": [{"formula": "CsEu2I5", "space_group": "P2_1/c", "share_of_atoms": 0.686, "formation_energy_eV_per_atom": -1.868, "structure_is_from": "the Materials Project"}, {"formula": "Cs4EuI6", "space_group": "R-3c", "share_of_atoms": 0.314, "formation_energy_eV_per_atom": -1.824, "structure_is_from": "OQMD"}], "energy_above_that_mixture_meV_per_atom": 21}, "notes_on_the_results": {"notes": ["The lowest orders that were compared lie within 1 meV per magnetic atom of each other, so in this method the crystal would order only below about 10 K, if at all, unless other pairs of spins couple more strongly.", "Through its 6 I, Eu shares corners with 6 Eu (Eu–I–Eu 148 to 180°). That count leaves out Cs.", "The crystal lies 23 meV per atom above another structure of this formula, one built by analogy with a form of CsSrI₃, in space group Cmcm. That structure has a formation energy of −1.855 eV per atom and 45.5 Å³ per atom, and is listed with 10 atoms in its primitive cell. On its own mesh of k-points, that structure's gap is 1.0 eV in r²SCAN+rVV10 (a full calculation may find another magnetic order, and a gap that differs by about 1 eV).", "The magnetic order is undecided, since the lowest states are too close to rank with confidence.", "The gap depends on the order: in r²SCAN+rVV10 and on the same k-points, another state, with a net moment of 7.0 μB per formula unit, has a gap that is 0.20 eV narrower.", "Its band edges weren't searched for again with spin–orbit coupling, so its gap with that may be too wide."], "on_the_method": {"known_error": "On compounds with a large volume per atom in our tests, it missed measured formation enthalpies by 0.06 eV per atom and volumes by 1.7% on average. Its competing phases and elements may have used any of our builds. Put on one zero, their energies agreed within 0.13 meV per atom in nine of ten, but about one magnetic run in fifty ended in another state."}}, "run_times": {"relaxation_and_ground_state": ["Our DFT code, r²SCAN+rVV10 single point, 5 runs (10 atoms, spin-polarised): from 17 s (24 k-points, light settings) to 27 s (32 k-points, light settings) on 4 vCPUs (Intel Xeon), summing to 1.9 min.", "Our DFT code, r²SCAN+rVV10 single point, 4 runs (20 atoms, spin-polarised, light settings): from 12 s (18 k-points) to 18 s (12 k-points) on 16 vCPUs (Intel Xeon), summing to 62 s.", "Our DFT code, r²SCAN+rVV10 relaxation, 3 runs (spin-polarised): from 14 s (10 atoms, 72 k-points, 2 steps) to 19 s (10 atoms, 24 k-points, 5 steps) on 16 vCPUs (Intel Xeon), summing to 48 s.", "Our DFT code, r²SCAN+rVV10 single point with band energies, 3 runs (20 atoms, spin-polarised): from 13 s (8 k-points, bands at 8 k-points) to 38 s (36 k-points, bands at 15 k-points) on 16 vCPUs (Intel Xeon), summing to 86 s.", "Our DFT code, r²SCAN+rVV10+SOC single point with band energies (20 atoms, 8 k-points, bands at 8 k-points): 81 s on 16 vCPUs (Intel Xeon).", "Together these used 82 vCPU-minutes."]}}